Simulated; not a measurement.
{"formula": "BaAcPuO6", "space_group": "P-31c", "property": "band gap", "method": {"name": "HSE06, without phonons or spin–orbit coupling", "program": "dft", "known_error": "We have no test on such magnets, and in our tests on four magnetic dioxides of actinides HSE06 missed the measured gap by 0.3 eV on average."}, "notes": ["Spin–orbit coupling, which is left out, splits a partly filled f shell, and may change this gap markedly.", "The remaining notes are on the crystal's structure and ground state.", "A partly filled 5f shell has several states in r²SCAN, and a calculation can end in one that is up to 0.1 eV per atom above the lowest, with another gap and another ranking of the magnetic orders.", "r²SCAN puts the filled 5f levels of plutonium too high and the empty ones too low, so the real gap may be much wider than r²SCAN's, as it was by 1.5 to 2 eV in our tests of three dioxides.", "r²SCAN can choose the wrong magnetic order, or give one to a crystal that really has none."], "caution": "The crystal's structure or ground state is in some doubt; see the notes after the results.", "values": {"band_gap_eV": 3.18, "gap_type": "direct", "valence_top_at": "M", "conduction_bottom_at": "M", "least_direct_gap_eV": 3.18, "band_gap_with_spin_orbit_eV": null}, "structure": {"cell": {"a": 6.246, "c": 9.848}, "sites": [["Ba", "2b", 0, 0, 0], ["Ac", "2c", "1/3", "2/3", 0.25], ["Pu", "2d", "2/3", "1/3", 0.25], ["O", "12i", 0.058, 0.4008, 0.6407]], "relaxed_in": "r²SCAN", "starting_structure": "a calculated one from the Alexandria database"}, "ground_state": {"method": "r²SCAN", "program": "dft", "energy_above_hull_meV_per_atom": 84, "band_gap_eV": 2.06, "band_gap_with_spin_orbit_eV": 1.56, "magnetic_order": "ferromagnetic", "kind_of_order_is_decided_in_this_method": false}, "notes_on_the_results": {"notes": ["Both edges belong to the majority spin.", "HSE06 with spin–orbit coupling isn't set up here for magnets. The change that the coupling makes in r²SCAN would leave a gap of 2.68 eV, but what it does to this partly filled shell there needn't hold in HSE06.", "The remaining notes are on the crystal's structure and ground state.", "The ground state's moments on plutonium are the spins alone, without the orbital moments that spin–orbit coupling brings. The real moments on plutonium, and their order, may be quite different, or they may vanish.", "The magnetic order is undecided, since the lowest states are too close to rank with confidence."]}, "run_times": {"this_property": ["HSE06 single point, 2 runs (18 atoms, 24 k-points, spin-polarised): 3.9 to 4.2 min each on 16 vCPUs (Intel Xeon).", "PBEsol+U single point, 2 runs (18 atoms, 12 k-points, spin-polarised): 22 to 24 s each on 4 vCPUs (Intel Xeon).", "PBEsol+U search for the lowest filling of the orbitals (18 atoms, 12 k-points, spin-polarised, light settings): 2.5 min on 4 vCPUs (Intel Xeon).", "Together these used 2.4 vCPU-hours."]}}